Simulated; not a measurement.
{"formula": "Nb4NiC2", "space_group": "Cmcm", "property": "plasma frequency and Fermi velocity", "method": {"name": "r²SCAN", "program": "The DFT code and BoltzTraP2 26.3.1", "known_error": "In our tests on 28 metals, its plasma frequencies missed the measured ones by 13% in the median and were mostly too high, most of all in the magnets Fe and FeSn, at 1.7 and 2.6 times the measured."}, "notes": ["BoltzTraP2 interpolated the bands from 1310 irreducible k-points. The sums over the Fermi surface are at 300 K, without spin–orbit coupling. The plasma frequency is Drude's, unscreened. All electrons are taken to have one mean free path λ, which isn't calculated. Correlations that make electrons heavier are left out."], "structure": {"cell": {"a": 3.214, "b": 10.491, "c": 11.159}, "sites": [["Nb", "4a", 0, 0, 0], ["Nb", "4c", 0, 0.4285, 0.25], ["Nb", "8f", 0, 0.2659, 0.609], ["Ni", "4c", 0, 0.1104, 0.25], ["C", "8f", 0, 0.3648, 0.0633]], "relaxed_in": "r²SCAN", "starting_structure": "a calculated one from the Alexandria database"}, "values": {"plasma_frequency_eV": 2.81, "rms_fermi_velocity_1e5_m_per_s": 2.65, "resistivity_times_mean_free_path_1e-16_ohm_m2": 18.5, "lowest_plasma_frequency_eV": 2.14, "highest_plasma_frequency_eV": 3.51, "resistivity_times_mean_free_path_along_best_axis_1e-16_ohm_m2": 12.6, "resistivity_times_mean_free_path_along_worst_axis_1e-16_ohm_m2": 27.5}, "ground_state": {"method": "r²SCAN", "program": "dft", "energy_above_hull_meV_per_atom": 21, "magnetic_order": "none"}, "notes_on_the_results": {"notes": ["The plasma frequency is 3.51 eV along a, 2.60 along c and 2.14 along b, with a root mean square of 2.81. On their own k-mesh, these sums have 0.58 states per eV and atom at the Fermi level.", "The resistivity times λ is 12.6 × 10⁻¹⁶ Ω m² along a, 21.6 along c and 27.5 along b, with a harmonic mean of 18.5."]}, "run_times": {"this_property": ["r²SCAN single point with band energies, 8 runs (14 atoms, 240 k-points): from 10 s (bands at 96 k-points) to 24 s (bands at 320 k-points) on 16 vCPUs (AMD EPYC), summing to 2.6 min.", "BoltzTraP2, band interpolation and Boltzmann transport, 4 runs (14 atoms): from 3 s (9 bands, 96 irreducible k-points) to 9 s (10 bands, 1,310 irreducible k-points) on 4 vCPUs (AMD EPYC), summing to 18 s.", "Together these used 42 vCPU-minutes."]}}